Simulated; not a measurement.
{"formula": "MnNiSb4", "space_group": "P2/m", "property": "orbital make-up of the electronic states", "method": {"name": "r²SCAN, with Löwdin's projections of the states", "program": "our DFT code", "known_error": "In our tests on 61 crystals, our DFT code and VASP agreed within 0.05 eV on a centre and 1 point on a share nine times in ten, but another choice of orbitals often changes a share by 10 to 60% of itself, and typically moves a centre by 0.1 eV, or by 0.3 for an early metal's d and 0.7 for a metal's p."}, "notes": ["Our DFT code projects the states on free atoms' orbitals, made orthogonal by Löwdin's method, and our own script averages over energy, so counts and shares are approximate.", "A shell's centre is the mean energy of the middle 80% of its filled states, over all its element's atoms, and its marks are the means around their 10% and 90% points. Its count includes its share of the bonds, so a formally empty shell has one too.", "Energies are from the Fermi level, and states are counted down to −12 eV, or −17 for Sb 5s and Sb 5p. A shell may have gaps between its marks, so its centre is a mean and needn't be a level. Weight in a distant band can pull a mark far out, and the centre too.", "Densities of states are of both spins, and are converged to about 5%, except beside narrow peaks and in dips. Those at the Fermi level are averaged over about 0.1 eV, so beside a steep edge they take in its tail.", "The rest of the states lies in shells that aren't named, such as most elements' outer s, or in no orbital, as between the atoms. Most metals' empty p shells aren't projected on, so their neighbours' counts and shares take in part of that weight.", "These states are calculated without spin–orbit coupling, which would split Sb 5p.", "The remaining notes are on the crystal's structure and ground state.", "r²SCAN can give a metal moments that are too large, or that the real one lacks, and can choose the wrong order."], "values": {"filled_shells": {"Mn 3d": {"electrons_per_atom": 5.6, "centre_eV": -3.06, "lower_mark_eV": -4.3, "upper_mark_eV": -1.3}, "Ni 3d": {"electrons_per_atom": 8.9, "centre_eV": -2.51, "lower_mark_eV": -3.7, "upper_mark_eV": -1.5}, "Sb 5s": {"electrons_per_atom": 1.8, "centre_eV": -9.4, "lower_mark_eV": -11.4, "upper_mark_eV": -5.0}, "Sb 5p": {"electrons_per_atom": 3.4, "centre_eV": -3.11, "lower_mark_eV": -6.6, "upper_mark_eV": -0.9}}, "states_at_the_fermi_level_per_eV_per_atom": 0.39, "mean_states_per_eV_per_atom_in_ranges_from_the_fermi_level": {"−1.5 to 0 eV": 0.53, "−0.3 to 0 eV": 0.36, "0 to 0.3 eV": 0.39, "0 to 1.5 eV": 0.55}, "shares_at_the_fermi_level_percent": {"Sb 5p": 53, "Mn 3d": 19, "Ni 3d": 15, "Sb 5s": 7, "the rest": 6}, "states_at_the_fermi_level_per_eV_per_atom_of_its_element": {"Mn 3d": 0.44, "Ni 3d": 0.36, "Sb 5s": 0.04, "Sb 5p": 0.31}}, "structure": {"cell": {"a": 5.452, "b": 3.818, "c": 6.527, "beta": 90.18}, "sites": [["Mn", "1a", 0, 0, 0], ["Ni", "1h", 0.5, 0.5, 0.5], ["Sb", "2m", 0.2175, 0, 0.3742], ["Sb", "2n", 0.3036, 0.5, 0.852]], "relaxed_in": "r²SCAN", "starting_structure": "a calculated one from the Open Quantum Materials Database"}, "ground_state": {"method": "r²SCAN", "program": "our DFT code", "energy_above_hull_meV_per_atom": 51, "magnetic_order": "antiferromagnetic"}, "notes_on_the_results": {"notes": ["Within 1.5 eV of the Fermi level the density of states, per eV and atom and averaged over about 0.1 eV, is highest (0.86) at the lower end of that range. Within 1.5 eV of the Fermi level it is lowest (0.32) at −0.45 eV."]}, "run_times": {"this_property": ["Our DFT code, r²SCAN single point with density of states (12 atoms, 225 k-points, 1,088-point k-mesh for the density of states, spin-polarised): 71 s on 16 vCPUs (AMD EPYC)."]}}